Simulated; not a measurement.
{"formula": "Sc5Pt3", "space_group": "P6_3/mcm", "property": "electric field gradients and quadrupole couplings", "method": {"name": "r²SCAN", "program": "dft", "known_error": "These runs use's own PAW data, which differ from the ground state's."}, "notes": ["The gradients are for atoms at rest. Vzz is the tensor's principal value of largest size. A coupling is the size of eQVzz/h, for the isotope's tabulated quadrupole moment Q (Stone, IAEA, INDC(NDS)-0833, 2021). A site's number counts its element's sites in the structure's order.", "Spin–orbit coupling is left out, which can move the gradients at and beside Pt. In our tests it moved some heavy elements' by next to nothing, and Bi's in Bi₂Se₃ by over half.", "We haven't compared a gradient at Pt with measurement, so the known error doesn't cover it."], "caution": "Some of these results are doubtful; see the notes after them.", "structure": {"cell": {"a": 8.009, "c": 5.588}, "sites": [["Sc", "4d", "1/3", "2/3", 0], ["Sc", "6g", 0.2431, 0, 0.25], ["Pt", "6g", 0.6034, 0, 0.25]], "relaxed_in": "r²SCAN", "starting_structure": "a calculated one, made by putting other elements into a structure from the Materials Project or the Crystallography Open Database and relaxing it with the learned potential PET-OMat"}, "values": {"sites": {"Sc1": {"Vzz_1e21_V_per_m2": 3.61, "asymmetry": 0.0, "isotope": "45Sc", "quadrupole_coupling_size_MHz": 19.2, "highest_NQR_line_MHz": 4.11}, "Sc2": {"Vzz_1e21_V_per_m2": -2.02, "asymmetry": 0.17, "isotope": "45Sc", "quadrupole_coupling_size_MHz": 10.7, "highest_NQR_line_MHz": 2.29}, "Pt": {"Vzz_1e21_V_per_m2": 2.34, "asymmetry": 0.94, "Vzz_axis": "at right angles to c (towards a neighbouring Sc)"}}}, "ground_state": {"method": "r²SCAN", "program": "dft", "energy_above_hull_meV_per_atom": 29, "magnetic_order": "none"}, "notes_on_the_results": {"notes": ["By Löwdin's projections in the DFT code, Pt's d orbitals hold 9.04 electrons, and dxy + dx²−y² − (dxz + dyz)/2 − dz² is +0.01, with z along the axis of Vzz. These counts move charge from anions to cations, so they compare only between sites with like neighbours, and to about 0.03 electron. A positive imbalance makes Vzz more positive, but uneven p orbitals, which aren't counted, often outweigh it.", "The gradient at Pt is what is left of large parts that cancel.", "At Sc1 and Sc2, a coarser mesh of k-points may change the gradient by up to a quarter, or by 0.04 × 10²¹ V/m² where it is small.", "Where the asymmetry is near 1, Vzz's sign and axis say little."]}, "run_times": {"this_property": ["r²SCAN single point with electric field gradients (16 atoms, 768 k-points): 94 s on 4 vCPUs (Intel Xeon).", "r²SCAN single point with electric field gradients on a coarser k-mesh as a check (16 atoms, 324 k-points): 43 s on 4 vCPUs (Intel Xeon).", "r²SCAN single point (16 atoms, 324 k-points): 54 s on 4 vCPUs (Intel Xeon).", "Together these used 13 vCPU-minutes."]}}